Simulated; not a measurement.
{"formula": "Ba4PCl5", "space_group": "Immm", "property": "electric field gradients and quadrupole couplings", "method": {"name": "r²SCAN+rVV10", "program": "dft", "known_error": "In our tests on 74 crystals, 83 quadrupole couplings of various elements lay typically 10% from the measured ones, and within 25% four times in five, though small ones can be far off."}, "notes": ["The gradients are for atoms at rest. Vzz is the tensor's principal value of largest size. A coupling is the size of eQVzz/h, for the isotope's tabulated quadrupole moment Q (Stone, IAEA, INDC(NDS)-0833, 2021). A site's number counts its element's sites in the structure's order.", "The remaining notes are on the crystal's structure and ground state.", "The gap of a halide in r²SCAN+rVV10 is typically 25 to 35% too narrow, by our tests."], "structure": {"cell": {"a": 4.746, "b": 8.487, "c": 17.508}, "sites": [["Ba", "4g", 0, 0.2512, 0], ["Ba", "4i", 0, 0, 0.3131], ["P", "2c", 0.5, 0.5, 0], ["Cl", "2b", 0, 0.5, 0.5], ["Cl", "8l", 0, 0.258, 0.1753]], "relaxed_in": "r²SCAN+rVV10", "starting_structure": "a calculated one from the Alexandria database"}, "values": {"sites": {"Ba1": {"Vzz_1e21_V_per_m2": -7.07, "asymmetry": 0.17, "isotope": "137Ba", "quadrupole_coupling_size_MHz": 40.3, "highest_NQR_line_MHz": 20.3}, "Ba2": {"Vzz_1e21_V_per_m2": 1.72, "asymmetry": 0.59, "isotope": "137Ba", "quadrupole_coupling_size_MHz": 9.81, "highest_NQR_line_MHz": 5.18}, "P": {"Vzz_1e21_V_per_m2": 1.82, "asymmetry": 0.64}, "Cl1": {"Vzz_1e21_V_per_m2": 2.59, "asymmetry": 0.15, "Vzz_axis": "along a", "isotope": "35Cl", "quadrupole_coupling_size_MHz": 5.12, "highest_NQR_line_MHz": 2.57}, "Cl2": {"Vzz_1e21_V_per_m2": 1.65, "asymmetry": 0.24, "Vzz_axis": "at 80° to its shortest bond (to Ba)", "isotope": "35Cl", "quadrupole_coupling_size_MHz": 3.25, "highest_NQR_line_MHz": 1.64}}}, "ground_state": {"method": "r²SCAN+rVV10", "program": "dft", "energy_above_hull_meV_per_atom": 53, "magnetic_order": "none"}, "notes_on_the_results": {"notes": ["By Löwdin's projections, Cl1's p orbital along the axis of Vzz holds 1.80 electrons, and the two across it 1.86 each on average; Cl2's p orbital along the axis of Vzz holds 1.82 electrons, and the two across it 1.84 each on average. These counts move charge from anions to cations, so they compare only between sites with like neighbours, and to about 0.03 electron. In our tests an imbalance of under 0.2 electron followed the gradient poorly."]}, "run_times": {"this_property": ["r²SCAN+rVV10 single point with electric field gradients (10 atoms, 135 k-points): 33 s on 4 vCPUs (Intel Xeon).", "r²SCAN+rVV10 single point (10 atoms, 135 k-points): 39 s on 4 vCPUs (Intel Xeon).", "Together these used 4.8 vCPU-minutes."]}}